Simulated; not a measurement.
{"formula": "BaMg2Si2O7", "space_group": "C2/c", "property": "large polarons", "method": {"name": "r²SCAN, by Fröhlich's model and Feynman's solution of it, from the band masses, the Born charges and the vibrations at Γ", "program": "dft", "known_error": "In our tests on six simple semiconductors and halides, the electrons' coupling lay within 20% of the value that follows from measurements in five (listed by Devreese, arXiv:cond-mat/0004497) and was half of it in CuCl (whose measured phonon we took from memory), and holes, edges of d or f bands and compounds of Pb, Bi or Po weren't tested."}, "notes": ["Masses are in electron masses, at the polar phonons' energy from each band edge, and α is the Fröhlich coupling. The model leaves out short-range forces, which can trap a carrier whatever its α.", "Here k is in the reciprocal vectors of the cell that is given.", "The remaining notes are on the crystal's structure and ground state.", "The gap in r²SCAN is typically 20 to 30% too narrow, by our tests."], "values": {"electron_frohlich_coupling": 3.02, "electron_polaron_binding_meV": 155, "electron_polaron_mass_m_e": 0.83, "hole_frohlich_coupling": null, "hole_polaron_binding_meV": null, "hole_polaron_mass_m_e": null, "mean_longitudinal_polar_phonon_meV": 49}, "structure": {"cell": {"a": 7.245, "b": 12.688, "c": 13.755, "beta": 90.21}, "sites": [["Ba", "8f", 0.1996, 0.0179, 0.1204], ["Mg", "4e", 0, 0.2293, 0.25], ["Mg", "4e", 0, 0.7691, 0.25], ["Mg", "8f", 0.0391, 0.235, 0.5095], ["Si", "8f", 0.1762, 0.3957, 0.6207], ["Si", "8f", 0.2142, 0.3729, 0.1337], ["O", "8f", 0.0049, 0.3204, 0.8654], ["O", "8f", 0.0762, 0.2741, 0.1138], ["O", "8f", 0.0911, 0.483, 0.1204], ["O", "8f", 0.1148, 0.1158, 0.9408], ["O", "8f", 0.1704, 0.1151, 0.2957], ["O", "8f", 0.222, 0.1418, 0.7536], ["O", "8f", 0.2514, 0.1394, 0.486]], "relaxed_in": "r²SCAN", "starting_structure": "a measured one from the Crystallography Open Database"}, "ground_state": {"method": "r²SCAN", "program": "dft", "energy_above_hull_meV_per_atom": 3, "magnetic_order": "none"}, "notes_on_the_results": {"notes": ["ε∞ is 2.74 and ε₀ is 9.24, and 1/ε∞ − 1/ε₀, as a mean over directions, is 0.255. The longitudinal polar modes that screen most lie between 16 and 130 meV. One mean stands for them only roughly.", "Electrons, at Γ: the conductivity mass is 0.44, and α uses ⟨√m⟩² = 0.43. Summed over the polar modes, α is 3.02, and with a mean phonon of 49 meV the length √(ħ/2mω) is 13.4 Å. The polaron is bound by 155 meV, and its mass is 0.83.", "Holes, at the zone-boundary point k = (0.5, 0.5, −0.5): the conductivity mass is 11, and α uses ⟨√m⟩² = 10. Summed over the polar modes, α is 14.40, and with a mean phonon of 50 meV the length √(ħ/2mω) is 2.8 Å. The polaron is bound by 1230 meV, and its mass is 11000. With the band's anisotropy, the coupling adds to the polaron's mass, to first order, as α = 17.70 would in a round band. By direction and band, the masses run from about 5.2 to 78 or more, so one mass stands for them only roughly. The polaron's binding and mass are unsure, since so strongly coupled a carrier may well trap itself and hop, which a large polaron's model doesn't describe. None of these numbers for the holes counts as a value, since in some directions their band turns back short of the energy at which its mass is fitted, so that the fitted masses jump from one direction to the next.", "Each band within 0.12 eV of an edge is calculated out to 0.4 Å⁻¹ from it, and interpolated smoothly between the calculated directions. The conductivity mass is from the carriers' mean squared speed in those bands, by Boltzmann's weights. Their kT is set to two fifths of the phonons' energy, so that a parabolic band's current would be carried at that energy.", "For the coupling and the range of masses, a band is taken as a parabola in each direction, which understates α and the polaron's mass where it flattens further out. Where it doesn't reach the phonons' energy, the parabola is fitted where it comes nearest to that, and is rough. In the coupling, a split-off band counts by its Boltzmann factor at 300 K, or is left out if it's over 0.04 eV away and flat in some direction. A polaron's mass is the conductivity mass times the factor that Feynman's whole solution gives for the ellipsoid that best fits its band."]}, "run_times": {"this_property": ["r²SCAN DFPT Γ-point phonons, permittivity and Born charges with their ground state (48 atoms, 16 k-points, further k-points of its own for the field's response): 2.8 min on 16 vCPUs (AMD EPYC).", "r²SCAN single point with band energies, 2 runs (48 atoms, 16 k-points): 58 s (bands at 105 k-points) and 99 s (bands at 189 k-points) on 16 vCPUs (AMD EPYC).", "Together these used 86 vCPU-minutes."]}}